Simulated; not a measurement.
{"formula": "Sc2Mg2Ti", "space_group": "I4/mmm", "property": "Bader charges", "method": {"name": "r²SCAN, with Bader's analysis of the density", "program": "our DFT code", "known_error": "In our tests on over 100 crystals, our DFT code's and VASP's mean charges of an element differed by 0.01 e in the median, and by about 0.3 e at most, in perchlorates, where our DFT code's match a calculation with all the electrons."}, "notes": ["A Bader charge is not an oxidation state: in a salt it's usually smaller, and in an alloy it also counts how the atoms share the space.", "Our own script averages the atoms' charges, and gives any maximum of the density on a bond between two like atoms of a non-metal or metalloid to those atoms.", "Electrons between the atoms, as in an electride, count as an atom's unless the density has a maximum there."], "caution": "The crystal's structure or ground state is in some doubt; see the notes after the results.", "structure": {"cell": {"a": 3.224, "c": 21.493}, "sites": [["Sc", "4e", 0, 0, 0.407], ["Mg", "4e", 0, 0, 0.2008], ["Ti", "2a", 0, 0, 0]], "relaxed_in": "r²SCAN", "starting_structure": "a calculated one from the Alexandria database"}, "values": {"mean_charges_e": {"Sc": 0.96, "Mg": -0.29, "Ti": -1.35}, "mean_basin_volumes_Å3": {"Sc": 16.4, "Mg": 24.6, "Ti": 29.8}}, "ground_state": {"method": "r²SCAN", "program": "our DFT code", "energy_above_hull_meV_per_atom": 14, "magnetic_order": "antiferromagnetic"}, "notes_on_the_results": {"notes": ["The remaining notes are on the crystal's structure and ground state.", "Only some starts reach its moments, and DFT often gives such a metal moments that the real one lacks, so this one's may not be real."]}, "run_times": {"this_property": ["Our DFT code, r²SCAN single point with Bader charges (10 atoms, 432 k-points, spin-polarised): 31 s on 16 vCPUs (AMD EPYC)."]}}